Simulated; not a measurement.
{"property": "core-level binding energies and their shifts (XPS)", "surface": "bare RuAl(110)", "species": "benzotriazole (benzotriazole), adsorbed whole. 4 of its C are each bonded to 1 Ru of the surface; 2 of its N are each bonded to 1 Ru of the surface.", "structure_from": "r²SCAN+rVV10 in our DFT code relaxed it, after a search with a learned potential. It's the lowest structure found in which the adsorbate stays whole, and its reactions, which may lead lower, weren't searched for. In that functional it lies at -2.74 eV from the clean slab and the free adsorbate.", "series": ["Core levels after adsorption of aromatic rings on bare RuAl(110), changing the ring", "Core levels after adsorption of benzotriazole on bare silicides and aluminides, changing the compound"], "slab": "The slab was cut from the bulk crystal, with 4 atomic layers. The lowest 2 are held at the bulk's places. Here its cell has 32 Ru, 32 Al, 6 C, 3 N and 5 H in all, on 1.00 nm², which makes 1.00 of the added species per nm².", "definition": "A binding energy is the energy that takes one electron out of that atom's core shell, with the other electrons relaxed and the nuclei held, as in the main line of an X-ray photoelectron spectrum (XPS). It counts from the Fermi level. For a shift from a gas, the clean face's work function is added. A shift is this line less the other, so that a positive one is a higher binding energy. Its initial-state part is the change in the depth of the shell's Kohn–Sham level without a hole, and its final-state part is the rest, which is negative where the hole is better screened. Satellites, multiplets and vibrations are left out.", "method": "Plane-wave PAW DFT in VASP 6.6.1, in r²SCAN, RPBE and PBEsol, all on that one structure, with a cutoff of 450 eV, real-space projectors, Gaussian smearing of 0.15 eV, a Γ-centred 3×3 mesh, and the Coulomb kernel cut off across the vacuum. The PAW files are Ru, Al_GW, C, N_GW and H. Each energy is the difference of two self-consistent total energies, with and without the hole (ΔSCF). The hole is spherical and has no spin, and the rest of the core is frozen. The runs have no spin. The electron goes to the Fermi level. Our own classical correction, for a charge and its mirror image with the calculated dipole, takes out the repulsion of the hole's periodic images. Charges are Bader's, from critic2, and count the hole's own. They're only a rough guide to a shift, since a hole makes its atom's basin swell, and the border between two atoms of one element moves easily. So a species' gain of Bader electrons overstates what the hole draws from the slab, most of all where its atom is bonded to the surface. A bond here is a distance within about 0.4 Å of the sum of two covalent radii.", "scale": "The calculation gives only differences, so each functional is made to match one measured line of each element, which no shift depends on: N 1s at 405.52 eV in NH3 gas (as given by Jana and Herbert, 2023); C 1s at 290.84 eV in CH4 gas (as given by Wang and Chong, 2025); Ru 3d5/2 at 280 eV from the Fermi level in ruthenium (as given by the X-Ray Data Booklet); Al 2p3/2 at 72.7 eV from the Fermi level in aluminium (as given by Preobrajenski et al., 2021).", "known_errors": "Our lab check was on faces of metals, clean and with atoms or small molecules. r²SCAN missed 19 measured shifts of the substrate's own top atoms by 0.07 eV on average, or 20% of their mean size (RPBE by 0.06 eV and PBEsol by 0.06 eV), and by 0.1 at most, and had the right sign in 15 of the 15 of 0.2 eV or more. It missed 34 binding energies by 0.20 eV on average, or 0.05% (RPBE by 0.26 eV and PBEsol by 0.27 eV), and by 0.7 at most. In a change of those from one species or surface to another it missed by 0.29 eV, or 23% of the changes' mean size. That met our own marks. It had no case like this one, with such a species on this sort of substrate, so these values' errors may be larger. The scale of Ru and Al is set in a metallic crystal, and carries over to other materials less well. On such scales r²SCAN's binding energies of gases were off from measurements by -0.1 to +0.1 eV for Sn, -1.2 to -0.3 eV for Ti, -1.1 to -0.3 eV for Cr, +0.3 to +0.4 eV for Fe and +0.2 to +0.9 eV for Co (at most 0.3%), and no other element was tested. A distance between such a line and another element's has that error too, and shifts between like compounds should be surer. On the molecules by which we chose the PAW files, r²SCAN's shifts differed on average from those of all-electron PySCF, whose whole core relaxes, by 0.04 eV for N (1%; 8 molecules; 0.02 eV in the final-state part alone), 0.05 eV for C (1%; 10 molecules; 0.03 eV in the final-state part alone), 0.34 eV for Ru (5%; 3 molecules; 0.07 eV in the final-state part alone) and 0.15 eV for Al (6%; 6 molecules; 0.09 eV in the final-state part alone). In tests on Al, Cu or Ru, a line moved by 0.02 eV on average and 0.07 at most with the holes twice as far apart, at the same coverage (6 holes, in PBEsol); by 0.01 eV on average and 0.02 at most with a finer k-mesh (6 holes, in PBEsol); by 0.04 eV on average and 0.14 at most with a cutoff of 600 eV and exact projectors (6 holes, in r²SCAN). At the top of a tall species the holes' distance moved one by 0.11 eV. No thicker slab of a metal was tested. No shift of a surface species from a free molecule was checked against measurements, and such a one also has the error of the face's vacuum level. The lines are for this coverage, and include the field of the species in the other cells. In three PBEsol tests outside metals, a quarter of the coverage moved a line by 0.14 to 0.37 eV, or 14 to 27% of the species' change to the vacuum level. A line also depends on its structure: bonds 0.02 Å shorter moved one molecule's Hf 4f by 0.22 eV.", "substrate": {"about": "Its own lines are of a hole in a supercell of 128 atoms of the bulk crystal, at the slab's calculated lattice. The scales' crystals have lattices of their own, so even a pure metal's line can differ a little from the one that sets its scale.", "binding_energy_eV": {"Ru 3d5/2": {"r²SCAN": 278.67, "RPBE": 278.71, "PBEsol": 278.68}, "Al 2p3/2": {"r²SCAN": 71.62, "RPBE": 71.71, "PBEsol": 71.67}}, "clean_face's_work_function_eV": {"r²SCAN": 4.75, "RPBE": 4.58, "PBEsol": 4.8}, "work_function_with_the_species_in_r²SCAN_eV": 3.95}, "lines": [{"line": "N 1s", "atom": "N1", "which_is": "N in benzotriazole, bonded to C and N, and to Ru of the surface", "atoms_like_it_with_itself": 1, "bond_lengths_ang": {"C": [1.37], "N": [1.37], "surface Ru": [2.18]}, "height_over_the_clean_face's_outermost_heavy_atom_ang": 1.9, "binding_energy_eV": {"r²SCAN": 399.32, "RPBE": 399.31, "PBEsol": 399.51}, "shifts": [{"from": "free benzotriazole's N bonded to N and C", "eV": {"r²SCAN": -1.12, "RPBE": -1.15, "PBEsol": -0.96}, "initial-state_part_in_r²SCAN_eV": 2.3, "final-state_part_in_r²SCAN_eV": -3.42}], "in_r²SCAN": {"bader_charge_without_and_with_the_hole_e": [-0.78, -0.87], "species'_gain_of_bader_electrons_with_the_hole": 0.87, "correction_for_the_hole's_images_already_included_eV": 0.0}}, {"line": "C 1s", "atom": "C2", "which_is": "C in benzotriazole, bonded to H and 2 C, and to Ru of the surface", "atoms_like_it_with_itself": 4, "bond_lengths_ang": {"H": [1.09], "C": [1.44, 1.45], "surface Ru": [2.25]}, "height_over_the_clean_face's_outermost_heavy_atom_ang": 2.1, "binding_energy_eV": {"r²SCAN": 284.4, "RPBE": 284.42, "PBEsol": 284.53}, "shifts": [{"from": "free benzotriazole's C bonded to H and 2 C (the mean of 4 such atoms, at 290.61 eV in r²SCAN, which lie from 290.48 to 290.77)", "eV": {"r²SCAN": -1.47, "RPBE": -1.49, "PBEsol": -1.36}, "initial-state_part_in_r²SCAN_eV": 1.13, "final-state_part_in_r²SCAN_eV": -2.6}], "in_r²SCAN": {"bader_charge_without_and_with_the_hole_e": [-0.13, -1.19], "species'_gain_of_bader_electrons_with_the_hole": 0.82, "range_of_the_like_atoms'_initial-state_shifts_from_this_one_eV": [-0.17, 0.07], "correction_for_the_hole's_images_already_included_eV": -0.01}}, {"line": "N 1s", "atom": "N3", "which_is": "N in benzotriazole, bonded to 2 N, and to Ru of the surface", "atoms_like_it_with_itself": 1, "bond_lengths_ang": {"N": [1.37, 1.4], "surface Ru": [2.13]}, "height_over_the_clean_face's_outermost_heavy_atom_ang": 2.1, "binding_energy_eV": {"r²SCAN": 399.55, "RPBE": 399.57, "PBEsol": 399.77}, "shifts": [{"from": "free benzotriazole's N bonded to 2 N", "eV": {"r²SCAN": -1.86, "RPBE": -1.84, "PBEsol": -1.66}, "initial-state_part_in_r²SCAN_eV": 1.29, "final-state_part_in_r²SCAN_eV": -3.15}], "in_r²SCAN": {"bader_charge_without_and_with_the_hole_e": [-0.2, -0.44], "species'_gain_of_bader_electrons_with_the_hole": 0.89, "correction_for_the_hole's_images_already_included_eV": 0.0}}, {"line": "N 1s", "atom": "N4", "which_is": "N in benzotriazole, bonded to H, C and N", "atoms_like_it_with_itself": 1, "bond_lengths_ang": {"H": [1.01], "C": [1.35], "N": [1.4]}, "height_over_the_clean_face's_outermost_heavy_atom_ang": 2.6, "binding_energy_eV": {"r²SCAN": 400.16, "RPBE": 400.14, "PBEsol": 400.25}, "shifts": [{"from": "free benzotriazole's N bonded to H, C and N", "eV": {"r²SCAN": -2.01, "RPBE": -2.06, "PBEsol": -1.93}, "initial-state_part_in_r²SCAN_eV": 0.91, "final-state_part_in_r²SCAN_eV": -2.92}], "in_r²SCAN": {"bader_charge_without_and_with_the_hole_e": [-0.92, -1.02], "species'_gain_of_bader_electrons_with_the_hole": 0.82, "correction_for_the_hole's_images_already_included_eV": 0.0}}, {"line": "C 1s", "atom": "C5", "which_is": "C in benzotriazole, bonded to N and 2 C", "atoms_like_it_with_itself": 1, "bond_lengths_ang": {"N": [1.37], "C": [1.41, 1.45]}, "height_over_the_clean_face's_outermost_heavy_atom_ang": 2.2, "binding_energy_eV": {"r²SCAN": 284.96, "RPBE": 284.93, "PBEsol": 285.09}, "shifts": [{"from": "free benzotriazole's C bonded to N and 2 C (the one at 291.17 eV in r²SCAN, 1.38, 1.40 and 1.41 Å from its heavy neighbours)", "eV": {"r²SCAN": -1.47, "RPBE": -1.53, "PBEsol": -1.4}, "initial-state_part_in_r²SCAN_eV": 1.56, "final-state_part_in_r²SCAN_eV": -3.03}], "in_r²SCAN": {"bader_charge_without_and_with_the_hole_e": [0.35, -0.87], "species'_gain_of_bader_electrons_with_the_hole": 0.85, "correction_for_the_hole's_images_already_included_eV": 0.0}}, {"line": "C 1s", "atom": "C6", "which_is": "C in benzotriazole, bonded to N and 2 C", "atoms_like_it_with_itself": 1, "bond_lengths_ang": {"N": [1.35], "C": [1.41, 1.43]}, "height_over_the_clean_face's_outermost_heavy_atom_ang": 2.5, "binding_energy_eV": {"r²SCAN": 285.45, "RPBE": 285.38, "PBEsol": 285.53}, "shifts": [{"from": "free benzotriazole's C bonded to N and 2 C (the one at 291.79 eV in r²SCAN, 1.36, 1.39 and 1.41 Å from its heavy neighbours)", "eV": {"r²SCAN": -1.6, "RPBE": -1.67, "PBEsol": -1.54}, "initial-state_part_in_r²SCAN_eV": 1.33, "final-state_part_in_r²SCAN_eV": -2.93}], "in_r²SCAN": {"bader_charge_without_and_with_the_hole_e": [0.35, -0.8], "species'_gain_of_bader_electrons_with_the_hole": 0.85, "correction_for_the_hole's_images_already_included_eV": 0.0}}, {"line": "Ru 3d5/2", "atom": "Ru7", "which_is": "surface Ru bonded to 6 Al and 4 Ru, and to 2 C of the species", "atoms_like_it_with_itself": 2, "bond_lengths_ang": {"Al": [2.55, 2.57, 2.58, 2.61, 2.66, 2.68], "Ru": [2.96, 3.01, 3.06, 3.1], "species C": [2.18, 2.25]}, "height_over_the_clean_face's_outermost_heavy_atom_ang": 0.1, "binding_energy_eV": {"r²SCAN": 278.94, "RPBE": 278.97, "PBEsol": 278.94}, "shifts": [{"from": "the substrate's own line", "eV": {"r²SCAN": 0.27, "RPBE": 0.26, "PBEsol": 0.26}, "initial-state_part_in_r²SCAN_eV": 0.22, "final-state_part_in_r²SCAN_eV": 0.05}], "in_r²SCAN": {"bader_charge_without_and_with_the_hole_e": [-1.45, -1.36], "range_of_the_like_atoms'_initial-state_shifts_from_this_one_eV": [0.0, 0.06], "correction_for_the_hole's_images_already_included_eV": 0.0}}, {"line": "Ru 3d5/2", "atom": "Ru8", "which_is": "surface Ru bonded to 6 Al and 4 Ru, and to N of the species", "atoms_like_it_with_itself": 2, "bond_lengths_ang": {"Al": [2.55, 2.59, 2.61, 2.64, 2.67, 2.69], "Ru": [2.93, 2.98, 3.0, 3.07], "species N": [2.13]}, "height_over_the_clean_face's_outermost_heavy_atom_ang": 0.1, "binding_energy_eV": {"r²SCAN": 278.83, "RPBE": 278.86, "PBEsol": 278.86}, "shifts": [{"from": "the substrate's own line", "eV": {"r²SCAN": 0.17, "RPBE": 0.15, "PBEsol": 0.17}, "initial-state_part_in_r²SCAN_eV": 0.25, "final-state_part_in_r²SCAN_eV": -0.08}], "in_r²SCAN": {"bader_charge_without_and_with_the_hole_e": [-1.39, -1.29], "correction_for_the_hole's_images_already_included_eV": 0.0}}], "agreement_of_the_functionals": {"shifts_whose_sign_they_agree_on": 8, "shifts_whose_sign_they_disagree_on": 0, "their_mean_span": "0.12 eV, or 10% of the shifts' mean size"}, "clean_face's_top_atoms'_binding_energies_in_r²SCAN_eV": ["Ru bonded to 6 Al and 4 Ru, 0.0 Å deep: 278.53", "Ru bonded to 8 Al and 6 Ru, 2.1 Å deep: 278.81"], "structure": {"about": "In Å, with z along the outward normal. The atoms with lines are numbered, and the rest of the species and the slab's nearest atoms follow.", "cell_ang": [[11.907, 0.0, 0.0], [-5.954, 8.42, 0.0], [0.0, 0.0, 20.0]], "atoms": ["N1 0.00 0.00 0.00", "C2 0.95 -2.35 0.24", "N3 -1.24 0.56 0.17", "N4 -2.03 -0.44 0.72", "C5 -0.08 -1.32 0.34", "C6 -1.42 -1.63 0.64", "Ru7 1.04 -3.40 -1.75", "Ru8 -1.96 0.88 -1.81", "C 0.46 -3.70 0.33", "C -0.98 -3.98 0.34", "C -1.96 -2.96 0.56", "H 1.10 -4.44 0.78", "H -1.25 -4.99 0.65", "H -2.91 -3.19 1.01", "H -3.03 -0.26 0.66", "H 1.92 -2.12 0.67", "Ru 0.96 0.84 -1.76", "Ru -1.97 -3.39 -1.65", "Al -0.47 -1.34 -2.07", "Al 2.50 -5.47 -1.93", "Al 2.47 -1.27 -1.92", "Al -0.46 2.99 -1.93", "Al -0.47 0.85 -3.95", "Al -0.49 -5.51 -1.95", "Al -3.46 -1.28 -1.97", "Al -0.48 -3.39 -3.93", "Al -3.46 0.84 -4.01", "Al 2.48 -3.39 -4.00", "Ru 3.99 -3.36 -1.94", "Ru -4.94 0.82 -1.92", "Ru -1.96 2.94 -4.00", "Ru 1.01 -5.48 -4.00", "Ru -1.98 -1.27 -4.00", "Ru 1.01 -1.27 -4.01", "Al -3.47 -5.48 -1.90", "Ru 1.01 5.07 -1.89"]}, "run_times": ["the ground state of a slab in VASP, in PBEsol and then RPBE and then r²SCAN (78 atoms): 797 s on 16 vCPUs (Intel Xeon).", "a core hole of a slab in VASP, in PBEsol and then RPBE and then r²SCAN, 8 runs (78 atoms): 640 to 1,287 s each on 16 vCPUs (AMD EPYC, Intel Xeon)."]}